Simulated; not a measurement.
{"formula": "Fe4PtAl5", "space_group": "P4/mmm", "property": "electric field gradients and quadrupole couplings", "method": {"name": "r²SCAN", "program": "dft", "known_error": "These runs use the DFT code's usual PAW data, as the ground state did."}, "notes": ["The gradients are for atoms at rest. Vzz is the tensor's principal value of largest size. A coupling is the size of eQVzz/h, for the isotope's tabulated quadrupole moment Q (Stone, IAEA, INDC(NDS)-0833, 2021). A site's number counts its element's sites in the structure's order.", "Spin–orbit coupling is left out, which can move the gradients at and beside Pt. In our tests it moved some heavy elements' by next to nothing, and Bi's in Bi₂Se₃ by over half.", "We haven't compared a gradient at Pt with measurement, so the known error doesn't cover it.", "The gradients are those of the magnetic state, whose order, uneven filling of the orbitals or slight distortion can give a site a gradient or an asymmetry that the structure's symmetry forbids. Where it makes a site's atoms differ, the largest is given. An NQR line leaves out the hyperfine field of that order, which would split it.", "The remaining notes are on the crystal's structure and ground state.", "r²SCAN puts the magnetic metals Cr, Fe and Co too low in energy beside many of their compounds, so one that has been made can seem unstable, most of all where that element is among its competing phases.", "r²SCAN can give a metal moments that are too large, or that the real one lacks, and can choose the wrong order."], "caution": "Some of these results are doubtful; see the notes after them.", "values": {"sites": {"Fe1": {"Vzz_1e21_V_per_m2": 1.09, "asymmetry": 0.0}, "Fe2": {"Vzz_1e21_V_per_m2": null}, "Pt": {"Vzz_1e21_V_per_m2": -9.07, "asymmetry": 0.0, "Vzz_axis": "along c"}, "Al1": {"Vzz_1e21_V_per_m2": 0.62, "asymmetry": 0.0, "isotope": "27Al", "quadrupole_coupling_size_MHz": 2.2, "highest_NQR_line_MHz": 0.659}, "Al2": {"Vzz_1e21_V_per_m2": -0.03}, "Al3": {"Vzz_1e21_V_per_m2": 0.07, "asymmetry": 0.0, "isotope": "27Al", "quadrupole_coupling_size_MHz": 0.265, "highest_NQR_line_MHz": 0.08}}}, "structure": {"cell": {"a": 2.988, "c": 14.219}, "sites": [["Fe", "2g", 0, 0, 0.2097], ["Fe", "2g", 0, 0, 0.4059], ["Pt", "1a", 0, 0, 0], ["Al", "1d", 0.5, 0.5, 0.5], ["Al", "2h", 0.5, 0.5, 0.1126], ["Al", "2h", 0.5, 0.5, 0.3035]], "relaxed_in": "r²SCAN", "starting_structure": "a calculated one from the Alexandria database"}, "ground_state": {"method": "r²SCAN", "program": "dft", "energy_above_hull_meV_per_atom": 91, "magnetic_order": "antiferromagnetic"}, "notes_on_the_results": {"notes": ["In 10²¹ V/m², Vzz comes out as +0.02 (asymmetry 0.00) at Fe2. That isn't given as a value, since it changes much with the k-points.", "By Löwdin's projections in the DFT code, Pt's d orbitals hold 9.08 electrons, and dxy + dx²−y² − (dxz + dyz)/2 − dz² is +0.03, with z along the axis of Vzz. These counts move charge from anions to cations, so they compare only between sites with like neighbours, and to about 0.03 electron. A positive imbalance makes Vzz more positive, but uneven p orbitals, which aren't counted, often outweigh it.", "The gradient at Pt is what is left of large parts that cancel.", "At Fe1, Al1, Al2 and Al3, a coarser mesh of k-points may change the gradient by up to a quarter, or by 0.04 × 10²¹ V/m² where it is small.", "At Al2 the asymmetry comes out as 0.00, and 27Al's coupling and highest NQR line as 0.107 and 0.032 MHz. Only Vzz is given as a value, and it shows only that the gradient is near zero, since in a metal so small a one may be mostly the k-mesh's noise."]}, "run_times": {"this_property": ["r²SCAN single point with electric field gradients (20 atoms, 726 k-points, spin-polarised): 73 s on 16 vCPUs (Intel Xeon).", "r²SCAN single point with electric field gradients on a coarser k-mesh as a check (20 atoms, 392 k-points, spin-polarised): 93 s on 4 vCPUs (Intel Xeon).", "r²SCAN single point (20 atoms, 392 k-points, spin-polarised): 37 s on 16 vCPUs (AMD EPYC).", "Together these used 36 vCPU-minutes."]}}